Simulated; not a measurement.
{"formula": "LaZnSbO", "space_group": "P4/nmm", "property": "point defect", "of": {"defect": "Zn vacancy"}, "method": {"name": "HSE06 supercell at one k-point, with the atoms held where r²SCAN left them after a search in PBEsol, and corrected for its size", "program": "VASP 6.6.1, with our DFT code for the band gap and the permittivities, and pydefect 0.10.1 for the correction"}, "notes": ["At a charge of 0 or above, the vacancy's holes can bond the anions around it in many ways. So further starting structures brought those anions together, or moved one towards the empty site. The most promising new structures, if any, were also relaxed in r²SCAN, and count where it finds them clearly lower. A still lower one isn't ruled out.", "A shallow level's depth isn't the hybrid's own, since the model takes its mass and permittivity from the study in r²SCAN.", "The remaining notes are on the crystal's structure and ground state.", "With spin–orbit coupling a gap in r²SCAN is usually too narrow, so it needn't be nearer the real one than the gap without."], "caution": "Some of these results are doubtful; see the notes after them.", "values": {"host_band_gap_eV": 0.58, "stable_charges": [0, -1, -2], "transition_levels": [{"charges": "0/-1", "above_valence_band_eV": 0.01, "below_conduction_band_eV": 0.57, "kind": "shallow acceptor"}, {"charges": "-1/-2", "above_valence_band_eV": 0.05, "below_conduction_band_eV": 0.53, "kind": "shallow acceptor"}]}, "structure": {"origin_choice": 2, "cell": {"a": 4.228, "c": 9.602}, "sites": [["La", "2c", 0.25, 0.25, 0.3796], ["Zn", "2a", 0.75, 0.25, 0], ["Sb", "2c", 0.25, 0.25, 0.8226], ["O", "2b", 0.75, 0.25, 0.5]], "relaxed_in": "r²SCAN", "starting_structure": "a calculated one from the Materials Project"}, "ground_state": {"method": "r²SCAN", "program": "our DFT code", "energy_above_hull_meV_per_atom": 0, "magnetic_order": "none"}, "notes_on_the_results": {"notes": ["Charges from +2 to −2 were calculated, in a supercell of 48 atoms whose images lie 9.5 Å apart. There, at one mean-value k-point, away from Γ, VASP relaxed ten defect structures with PBEsol, and then, with r²SCAN, the best at each charge that the defect held. A relaxation stops, often at its first step in the second functional, once it is predicted to gain under 4 meV more in the first or 8 meV in the second, and that gain is counted. One that runs out of steps may have up to 50 meV left. The size correction (after Kumagai and Oba) uses a static permittivity of 24 to 26 by axis, from our DFT code's perturbation theory with r²SCAN. That functional gives this crystal a direct gap of only 0.20 eV, so the permittivity is a rough one, from a coarse k-mesh that avoids the points of high symmetry.", "VASP then ran HSE06 on two of the defect's structures and on the perfect cell, with the atoms held. Those are the states that were stable in r²SCAN or might become so, and the hybrid hasn't tested any other charge. The valence-band top is the perfect cell's highest level, moved by r²SCAN's step from its k-point to the true top, and the gap of 0.6 eV is HSE06's by our DFT code. Spin–orbit coupling is left out, and may narrow that gap by up to a few tenths of an eV.", "As the Fermi level rises through the gap, the defect's charge goes from 0 to −1, then −2. (0/−1) is shallow: no deeper state of its hole was found, and a hydrogen-like model with a calculated band mass of 0.55 free-electron masses binds it by roughly 0.012 eV. (−1/−2) is shallow: no deeper state of its hole was found, and a hydrogen-like model with a calculated band mass of 0.55 free-electron masses binds it by roughly 0.047 eV. No positive state was found to be stable in the gap.", "Counting from the valence-band top, the study from r²SCAN's energies, in the same gap, has (0/−1) shallow, about 0.012 eV from the valence-band top by a hydrogen-like model; (−1/−2) shallow, about 0.047 eV from the valence-band top by a hydrogen-like model.", "At a charge of −2, its 4 nearest Sb (at first 2.71 Å away) move by under 0.05 Å on average, and its 4 nearest Zn (at first 2.99 Å away) move about 0.2 Å inwards.", "In HSE06 some of the charge is in a band at a charge of −1, so that state is left out.", "These further numbers aren't settled. A state at a charge of −1 isn't counted, since some of the charge is in a band. If it is counted, then by HSE06's own states, at −1 and −2, (−1/−2) lies 0.26 eV below the conduction-band bottom. The energy of so spread a hole depends on the cell. At its one k-point, the perfect crystal's highest filled level lies 0.12 eV below the valence-band top, and the hole gains up to 0.13 eV by exchange with itself.", "The remaining notes are on the crystal's structure and ground state.", "In r²SCAN, a gap as narrow as this crystal's is often half the real one, or less."], "on_the_method": {"known_error": "This sort of defect wasn't checked systematically, but donors' levels deeper than 0.1 eV were 0.3 eV from measured ones on average, and anion vacancies' 0.5 eV."}}, "run_times": {"this_property": ["Our DFT code, r²SCAN single point (8 atoms, 64 k-points): 8 s on 4 vCPUs (Intel Xeon).", "Our DFT code, HSE06 single point (8 atoms, 147 k-points): 2.0 min on 16 vCPUs (Intel Xeon).", "Our DFT code, HSE06 single point with band energies, 5 runs (8 atoms, 147 k-points): from 2.5 min (bands at 5 k-points) to 4.9 min (bands at 9 k-points) on 16 vCPUs (Intel Xeon), summing to 19 min.", "Our DFT code, r²SCAN single point with band energies (8 atoms, 147 k-points, bands at 4 k-points): 11 s on 4 vCPUs (Intel Xeon).", "Our DFT code, r²SCAN DFPT permittivity and Born charges with their ground state (8 atoms, 75 k-points): 5.6 min on 4 vCPUs (Intel Xeon).", "Our DFT code, r²SCAN DFPT Γ-point phonons with their ground state (8 atoms, 75 k-points): 6.2 min on 16 vCPUs (Intel Xeon).", "pydefect, finite-size charge corrections, 8 runs: 2 to 3 s each on 4 vCPUs, summing to 17 s.", "Its runs, timed or not, include those on the perfect crystal, and the semilocal search for the defect's structures."]}}